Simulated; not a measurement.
{"formula": "FeF6", "space_group": "C2/c", "property": "band gap", "method": {"name": "HSE06, without phonons or spin–orbit coupling", "program": "dft", "known_error": "In our tests on 44 magnetic insulators of 3d metals, HSE06 missed the measured gap, mostly an edge of absorption, by 0.7 eV on average, and was usually too wide."}, "notes": ["The least direct gap is taken within one spin.", "Excitations within a partly filled d shell can absorb light far below this gap.", "The remaining notes are on the crystal's structure and ground state.", "r²SCAN+U+rVV10 can choose the wrong magnetic order, or give one to a crystal that really has none."], "caution": "The crystal's structure or ground state is in some doubt; see the notes after the results.", "structure": {"cell": {"a": 2.997, "b": 9.318, "c": 13.974, "beta": 102.87}, "sites": [["Fe", "4c", 0.25, 0.25, 0], ["F", "8f", 0.0478, 0.0457, 0.7033], ["F", "8f", 0.2382, 0.372, 0.4635], ["F", "8f", 0.1286, 0.3248, 0.8855]], "relaxed_in": "r²SCAN+U+rVV10 (U = 2.5 eV on Fe)", "starting_structure": "a calculated one from the Materials Project"}, "values": {"band_gap_eV": 2.93, "gap_type": "between opposite spins", "valence_top_at": "Γ", "conduction_bottom_at": "Γ", "least_direct_gap_eV": 2.97, "least_direct_gap_at": "Γ", "sizes_of_the_largest_moments_within_atomic_spheres_μB": {"Fe": 3.18, "F": 0.12}}, "ground_state": {"method": "r²SCAN+U+rVV10", "program": "dft", "energy_above_hull_meV_per_atom": 59, "band_gap_eV": 1.23, "magnetic_order": "ferromagnetic", "kind_of_order_is_decided_in_this_method": false}, "notes_on_the_results": {"notes": ["The valence top is in the minority spin, and the conduction bottom in the other.", "The remaining notes are on the crystal's structure and ground state.", "The magnetic order is undecided, since the lowest states are too close to rank with confidence."]}, "run_times": {"this_property": ["HSE06 single point with band energies (14 atoms, 45 k-points, bands at 6 k-points, spin-polarised): 27 s on 16 vCPUs (AMD EPYC)."]}}